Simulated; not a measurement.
{"formula": "Mg2NiSn2", "space_group": "I4_1/amd", "property": "electric field gradients and quadrupole couplings", "method": {"name": "r²SCAN", "program": "our DFT code", "known_error": "In our tests on 74 crystals, 83 quadrupole couplings of various elements lay typically 10% from the measured ones, and within 25% four times in five, though small ones can be far off."}, "notes": ["The gradients are for atoms at rest. Vzz is the tensor's principal value of largest size. A coupling is the size of eQVzz/h, for the isotope's tabulated quadrupole moment Q (Stone, IAEA, INDC(NDS)-0833, 2021).", "Spin–orbit coupling is left out, which can move the gradients at and beside Sn. In our tests it moved some heavy elements' by next to nothing, and Bi's in Bi₂Se₃ by over half.", "The gradient at Ni is less sure than the known error says. In our repeats of gradients over 0.3 × 10²¹ V/m² that passed our other checks, our DFT code's and VASP's sizes differed by over a quarter at 17 of 48 sites of Ni and 12 of 44 of Ir, against 4% of all others.", "The remaining notes are on the crystal's structure and ground state.", "r²SCAN puts grey tin, the reference for Sn, about 0.1 eV per atom too far below white tin, the metal (against the real difference in Mehl et al., arXiv:2010.07168). So a metal's formation energy can be about 0.1 eV too high for each Sn atom, as our fit to measured intermetallics also finds, with a wide scatter. That changes its energy above the hull only where elemental Sn is a competing phase."], "caution": "Some of these results are doubtful; see the notes after them.", "structure": {"origin_choice": 2, "cell": {"a": 4.309, "c": 22.579}, "sites": [["Mg", "8e", 0, 0.25, 0.1995], ["Ni", "4a", 0, 0.75, 0.125], ["Sn", "8e", 0, 0.25, 0.0662]], "relaxed_in": "r²SCAN", "starting_structure": "a calculated one from the Alexandria database"}, "values": {"sites": {"Mg": {"Vzz_1e21_V_per_m2": 0.8, "asymmetry": 0.38, "Vzz_axis": "at right angles to c", "isotope": "25Mg", "quadrupole_coupling_size_MHz": 3.83, "highest_NQR_line_MHz": 1.12}, "Ni": {"Vzz_1e21_V_per_m2": 0.99, "asymmetry": 0.0, "isotope": "61Ni", "quadrupole_coupling_size_MHz": 3.9, "highest_NQR_line_MHz": 1.95}, "Sn": {"Vzz_1e21_V_per_m2": -17.9, "asymmetry": 0.13}}}, "ground_state": {"method": "r²SCAN", "program": "our DFT code", "energy_above_hull_meV_per_atom": 81, "magnetic_order": "none"}, "notes_on_the_results": {"notes": ["At Ni and Sn, a coarser mesh of k-points may change the gradient by up to a quarter, or by 0.04 × 10²¹ V/m² where it is small."]}, "run_times": {"this_property": ["Our DFT code, r²SCAN single point with electric field gradients, 2 runs (10 atoms): 13 s (1,125 k-points) and 20 s (2,048 k-points) on 16 vCPUs (Intel Xeon)."]}}